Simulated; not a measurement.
{"formula": "WSe2", "space_group": "P6_3/mmc", "property": "a dopant's or impurity's charge states, levels and formation energy", "of": {"defect": "Na on W's site"}, "series": ["Guests on W's site in WSe2 (P6_3/mmc)", "Na on W's site in different crystals"], "results": {"r²SCAN+rVV10": {"method": {"name": "r²SCAN+rVV10 supercell at one k-point, searched from several starting structures in PBEsol, corrected for its size, and set against HSE06's band edges, with the energies of the states that are stable or nearly so from a larger supercell of 114 atoms at four k-points", "program": "VASP 6.6.1 for the supercells and the alignment of the band edges, and our DFT code for the host's permittivities, gap in HSE06 and competing phases, with our own scripts for the search, the relaxations and the size correction", "known_error": "As it's run here, against 16 measured levels of s and p elements on a site (12 in Si or Ge), this method was 0.09 eV off on average, or 7% of the gap (34% at worst), where guessing mid-gap is 31% off. That passed our mark. It gave no value for 2 more. The tests of the method as it's run here weren't blind: the calculation, and our rules for which values count, were refined after results on those cases had been seen, though nothing was fitted to them. Formation energies were checked only for 8 interstitial 3d metals in Si, and were 0.43 eV (16%) from measured ones on average, and mostly too low.", "formation_energies": "They are VASP's, all raised by 0.08 eV, which is our DFT code's difference from it on single points at a charge of −1, each with its own elements. That is because VASP's PAW files here are lighter."}, "values": {"host_band_gap_in_HSE06_eV": 1.5, "stable_charges": [0, -1, -2], "further_charges_may_be_stable": true, "transition_levels": [{"charges": "0/-1", "above_valence_band_eV": 0.5, "below_conduction_band_eV": 1.0}, {"charges": "-1/-2", "above_valence_band_eV": 0.85, "below_conduction_band_eV": 0.65}], "formation_energy_with_fermi_level_at_valence_band_top_eV": {"0": 4.03, "-1": 4.53, "-2": 5.38}, "formation_energy_with_fermi_level_in_mid_gap_eV": 3.78, "growth_for_these_energies": {"favours_the_defect": "most", "chemical_potentials_from_elements_at_0_K_eV": {"Na": -2.0, "W": -1.8}, "in_equilibrium_with": ["solid NaSe₃ (structure by analogy)", "solid Na₂Se₃ (structure by analogy)"]}, "unpaired_electrons": {"0": 1, "-1": null, "-2": null}, "capture_of_a_carrier": {"check_of_the_relaxation_energy": {"method": "r²SCAN+rVV10 in VASP, on its own structures, corrected for each cell's size", "in_the_first_supercell_at_one_k_point_eV": 0.06, "in_114_atoms_with_four_k_points_eV": 0.04}, "charge_before": -2, "captures": "hole", "zero_phonon_line_eV": 0.85, "relaxation_energy_eV": 0.06, "mean_phonon_energy_meV": null, "huang_rhys_factor": null, "classical_barrier_to_nonradiative_capture_eV": null, "emission_peak_if_radiative_eV": 0.79, "emission_width_at_300_K_eV": 0.13}}, "bader_charges": {"method": "Bader's partition of r²SCAN+rVV10's density in our DFT code, on VASP's structures and spins, in units of e. They are usually much smaller than formal charges.", "by_the_cell's_charge": {"+1": {"guest": 0.8, "atom_that_it_replaces": 1.18, "nearest_neighbours": [{"element": "Se", "count": 6, "mean_charge": -0.58, "in_the_perfect_crystal": -0.59}]}, "0": {"guest": 0.8, "atom_that_it_replaces": 1.18, "nearest_neighbours": [{"element": "Se", "count": 6, "mean_charge": -0.62, "in_the_perfect_crystal": -0.59}]}, "−1": {"guest": 0.8, "atom_that_it_replaces": 1.18, "nearest_neighbours": [{"element": "Se", "count": 6, "mean_charge": -0.66, "in_the_perfect_crystal": -0.59}]}, "−2": {"guest": 0.8, "atom_that_it_replaces": 1.18, "nearest_neighbours": [{"element": "Se", "count": 6, "mean_charge": -0.7, "in_the_perfect_crystal": -0.59}]}, "−3": {"guest": 0.8, "atom_that_it_replaces": 1.18, "nearest_neighbours": [{"element": "Se", "count": 6, "mean_charge": -0.73, "in_the_perfect_crystal": -0.59}]}}}, "second_code": {"method": "Our DFT code repeated the stable states in r²SCAN+rVV10 as single points on VASP's structures and spins, with its own PAW files and its own energies of the elements. It then searched each for a lower electronic state, with the spin free and the atoms held. The structures, the band edges, any change in a larger supercell and any hydrogen-like estimate are taken from the first calculation, so those aren't checked.", "levels_above_valence_band": {"(0/−1)": {"VASP_eV": 0.5, "dft_eV": 0.51, "difference_as_percent_of_the_gap": 0.6}, "(−1/−2)": {"VASP_eV": 0.85, "dft_eV": 0.85, "difference_as_percent_of_the_gap": 0.3}}, "formation_energy_from_the_elements_in_mid_gap": {"VASP_eV": 3.51, "dft_eV": 3.58, "difference_as_percent": 2.2}, "search_by_charge": {"+1": "It found no state more than 0.05 eV lower.", "0": "It found no state more than 0.05 eV lower.", "−1": "It found no state more than 0.05 eV lower.", "−2": "It found no state more than 0.05 eV lower.", "−3": "It found no state more than 0.05 eV lower."}}, "g0w0": {"method": "Our DFT code ran G₀W₀ from r²SCAN, without spin–orbit coupling, on the host's own cell, with a k-mesh of 5×5×2, and on the defect's closed shells, with the supercell's 54 sites and one k-point. A closed shell's quasiparticle gives the level with the atoms held, and our own code corrects that for the cell's size, taking its charge as a point. It also adds the change that treating the layers as dielectric slabs makes to r²SCAN+rVV10's level in that cell. VASP's energy of the relaxation that follows is added where an electron leaves, and subtracted where one arrives. A level that takes several electrons at once is the mean of its steps. These levels weren't converged in the cell's size or checked against measurements, and a d or f level can depend strongly on the functional from which G₀W₀ starts.", "host's_gap_eV": 1.48, "levels": {"(0/−1)": {"r²SCAN+rVV10's_level_as_percent_of_HSE06's_gap": 33, "G₀W₀'s_level_above_its_valence_band_eV": 0.51, "as_percent_of_its_gap": 34, "steps": [{"from_charge": -1, "to_charge": 0, "G₀W₀'s_level_with_the_atoms_held_eV": 0.4, "r²SCAN+rVV10's_relaxation_energy_eV": 0.05, "change_in_a_larger_supercell_eV": 0.05}]}, "(−1/−2)": {"r²SCAN+rVV10's_level_as_percent_of_HSE06's_gap": 56, "G₀W₀'s_level_above_its_valence_band_eV": 0.84, "as_percent_of_its_gap": 57, "steps": [{"from_charge": -1, "to_charge": -2, "G₀W₀'s_level_with_the_atoms_held_eV": 1.03, "r²SCAN+rVV10's_relaxation_energy_eV": 0.08, "change_in_a_larger_supercell_eV": -0.11}]}}}}, "HSE06": {"method": {"name": "HSE06 supercell at one k-point, with the atoms relaxed from where r²SCAN+rVV10 left them after a search in PBEsol, and corrected for its size, with r²SCAN+rVV10's changes of energy in a larger supercell of 114 atoms at four k-points", "program": "Our DFT code, after the semilocal runs in VASP 6.6.1, with our own scripts for the search, the relaxations and the size correction", "known_error": "As it's run here, against 18 measured levels of s and p elements on a site (13 in Si or Ge), this method was 0.08 eV off on average, or 9% of the gap (36% at worst), and mostly too high, where guessing mid-gap is 32% off. That passed our mark. The tests of the method as it's run here weren't blind: the calculation, and our rules for which values count, were refined after results on those cases had been seen, though nothing was fitted to them."}, "values": {"host_band_gap_eV": 1.51, "stable_charges": [0, -1, -2], "further_charges_may_be_stable": true, "transition_levels": [{"charges": "0/-1", "above_valence_band_eV": 0.44, "below_conduction_band_eV": 1.07}, {"charges": "-1/-2", "above_valence_band_eV": 0.77, "below_conduction_band_eV": 0.74}], "capture_of_a_carrier": {"check_of_the_relaxation_energy": {"method": "r²SCAN+rVV10 in VASP, on its own structures, corrected for each cell's size", "in_the_first_supercell_at_one_k_point_eV": 0.06, "in_114_atoms_with_four_k_points_eV": 0.04}, "charge_before": -2, "captures": "hole", "zero_phonon_line_eV": 0.77, "relaxation_energy_eV": 0.08, "mean_phonon_energy_meV": 18, "huang_rhys_factor": 4.5, "classical_barrier_to_nonradiative_capture_eV": 1.5, "emission_peak_if_radiative_eV": 0.69, "emission_width_at_300_K_eV": 0.15}}}, "DD-RSH-CAM": {"method": {"name": "DD-RSH-CAM supercell at one k-point, with the atoms relaxed from where r²SCAN+rVV10 left them after a search in PBEsol, and corrected for its size, with r²SCAN+rVV10's changes of energy in a larger supercell of 114 atoms at four k-points", "program": "Our DFT code, after the semilocal runs in VASP 6.6.1, with our own scripts for the search, the relaxations and the size correction", "known_error": "As it's run here, against 16 measured levels of s and p elements on a site (13 in Si or Ge), this method was 0.10 eV off on average, or 10% of the gap (42% at worst), and mostly too high, where guessing mid-gap is 31% off. That passed our mark. It gave no value for 2 more. The tests of the method as it's run here weren't blind: the calculation, and our rules for which values count, were refined after results on those cases had been seen, though nothing was fitted to them."}, "values": {"host_band_gap_eV": 1.51, "stable_charges": [0, -1, -2], "further_charges_may_be_stable": true, "transition_levels": [{"charges": "0/-1", "above_valence_band_eV": 0.48, "below_conduction_band_eV": 1.03}, {"charges": "-1/-2", "above_valence_band_eV": 0.8, "below_conduction_band_eV": 0.71}], "capture_of_a_carrier": {"check_of_the_relaxation_energy": {"method": "r²SCAN+rVV10 in VASP, on its own structures, corrected for each cell's size", "in_the_first_supercell_at_one_k_point_eV": 0.06, "in_114_atoms_with_four_k_points_eV": 0.04}, "charge_before": -2, "captures": "hole", "zero_phonon_line_eV": 0.8, "relaxation_energy_eV": 0.07, "mean_phonon_energy_meV": null, "huang_rhys_factor": null, "classical_barrier_to_nonradiative_capture_eV": null, "emission_peak_if_radiative_eV": 0.73, "emission_width_at_300_K_eV": 0.14}}}}, "agreement": "The functionals r²SCAN+rVV10, HSE06 and DD-RSH-CAM agree that this defect can turn negative (an acceptor level), and that it is stable at a charge of 0, −1 and −2. A level counts here however deep it is, and needn't dope the crystal. Further charges may be stable in each. Of the levels that can be compared, (−1/−2) differs most: r²SCAN+rVV10, HSE06 and DD-RSH-CAM put it 57%, 51% and 53% of the way up their gaps, and differ by 6% of the gap. These results aren't independent: the hybrids start from r²SCAN+rVV10's structures and spins, or from each other's, and try no other charge, and r²SCAN+rVV10 takes HSE06's band edges.", "formation_energy_from_the_elements_in_mid_gap": {"about": "The guest comes from its element at 0 K, and any atom that it replaces returns to its own, so no compound limits their chemical potentials. The Fermi level is in the middle of HSE06's gap, and each method has its own lowest charge there. The elements have r²SCAN's structures and magnetic orders in each method, but for weak moments and moves worth under 0.05 eV, and any change that r²SCAN found in a larger supercell is added in each. Unless it's noted otherwise, the r²SCAN and rev-vdW-DF2 values are VASP's, shifted by our DFT code's difference from it on single points in r²SCAN. The HSE06 value comes from the same code and supercells as its levels, with no dispersion forces. The rev-vdW-DF2 value comes from single points in VASP on r²SCAN's structures and spins, at each charge within 0.5 eV of the lowest in r²SCAN. HSE06's and rev-vdW-DF2's formation energies haven't been checked against measurements. HSE06's value rests on elemental W, and a hybrid is poorly suited to a metal with partly filled d bands.", "r²SCAN+rVV10": {"program": "VASP, shifted towards our DFT code", "charge": -1, "energy_eV": 3.58}, "HSE06": {"program": "our DFT code", "charge": -1, "energy_eV": 4.16, "by_charge_with_fermi_level_at_valence_band_top_eV": {"0": 4.47, "−1": 4.91, "−2": 5.68}}, "rev-vdW-DF2": {"program": "VASP, shifted towards our DFT code", "charge": -1, "energy_eV": 3.66}, "agreement": {"on_the_sign": "they agree", "spread_eV": 0.58, "spread_as_percent_of_the_mean_size": 15}}, "explaining_quantities": {"about": "These are for the first supercell, and the charges that came out stable, except those whose energy is only an estimate. Each functional relaxes from the last one's structure, and stops once it's predicted to gain under 8 meV more (16 in r²SCAN, after its first step), so distances may be a few hundredths of an Å off its own minimum, or still the last one's. One k-point can split bonds that should be equal, by as much as 6% for a soft centre in a narrow gap, and so a splitting of that size doesn't show a real distortion. A guest's move off its site may be false too. Orbitals are Kohn–Sham ones at the supercell's one k-point, which misses the band edges, and count from that functional's own valence-band top with no correction for the cell's charge, so they aren't transition levels. The nearest atoms needn't all be bonded.", "host_band_edges_on_r²SCAN+rVV10's_structure_with_the_mean_potentials_aligned": {"r²SCAN+rVV10": {"valence_band_top_eV": 0.0, "conduction_band_bottom_eV": 1.12}, "HSE06": {"valence_band_top_eV": -0.2, "conduction_band_bottom_eV": 1.3}}, "host_static_permittivity_in_r²SCAN_principal_values": [6.3, 14.6, 14.6], "r²SCAN+rVV10": {"moments_and_shares": "within VASP's atomic spheres", "nearest_atoms_of_the_replaced_atom_Å": {"Se": [2.52, 2.52, 2.53, 2.53, 2.53, 2.53]}, "by_charge": {"+1": {"is_settled": false, "nearest_atoms_Å": {"Se": [2.65, 2.65, 2.66, 2.67, 2.67, 2.68], "W": [3.29, 3.29]}, "guest_off_its_site_Å": 0.06, "largest_move_of_a_host_atom_Å": 0.18, "the_cell's_moment_μB": 0, "highest_filled_orbital": {"eV": -0.34, "percent_on_the_guest": 0}, "lowest_empty_orbital": {"eV": -0.08, "percent_on_the_guest": 0}}, "0": {"nearest_atoms_Å": {"Se": [2.65, 2.65, 2.67, 2.67, 2.67, 2.68], "W": [3.29, 3.29]}, "guest_off_its_site_Å": 0.05, "largest_move_of_a_host_atom_Å": 0.18, "the_cell's_moment_μB": 1, "moment_on_the_guest_μB": 0.0, "highest_filled_orbital": {"eV": -0.12, "percent_on_the_guest": 0}, "lowest_empty_orbital": {"eV": 0.12, "percent_on_the_guest": 0}}, "-1": {"is_settled": false, "no_atom_moved_in_this_functional": true, "nearest_atoms_Å": {"Se": [2.65, 2.65, 2.68, 2.68, 2.68, 2.69], "W": [3.28, 3.28]}, "guest_off_its_site_Å": 0.1, "largest_move_of_a_host_atom_Å": 0.22, "the_cell's_moment_μB": 0, "highest_filled_orbital": {"eV": 0.19, "percent_on_the_guest": 0}, "lowest_empty_orbital": {"eV": 0.61, "percent_on_the_guest": 0}}, "-2": {"is_settled": false, "no_atom_moved_in_this_functional": true, "nearest_atoms_Å": {"Se": [2.65, 2.65, 2.67, 2.67, 2.67, 2.67]}, "guest_off_its_site_Å": 0.04, "largest_move_of_a_host_atom_Å": 0.17, "the_cell's_moment_μB": 1, "moment_on_the_guest_μB": 0.0, "highest_filled_orbital": {"eV": 0.64, "percent_on_the_guest": 0}, "lowest_empty_orbital": {"eV": 0.94, "percent_on_the_guest": 0}}, "-3": {"is_settled": false, "no_atom_moved_in_this_functional": true, "nearest_atoms_Å": {"Se": [2.65, 2.65, 2.66, 2.66, 2.66, 2.66]}, "guest_off_its_site_Å": 0.04, "largest_move_of_a_host_atom_Å": 0.16, "the_cell's_moment_μB": 2, "moment_on_the_guest_μB": 0.0, "highest_filled_orbital": {"eV": 0.97, "percent_on_the_guest": 0}, "lowest_empty_orbital": {"eV": 1.28, "percent_on_the_guest": 0}}}}, "HSE06": {"moments_and_shares": "Hirshfeld's and Voronoi's, in our DFT code", "nearest_atoms_of_the_replaced_atom_Å": {"Se": [2.52, 2.52, 2.52, 2.52, 2.52, 2.52]}, "by_charge": {"0": {"nearest_atoms_Å": {"Se": [2.65, 2.65, 2.67, 2.67, 2.67, 2.68], "W": [3.3, 3.3]}, "guest_off_its_site_Å": 0.05, "largest_move_of_a_host_atom_Å": 0.2, "the_cell's_moment_μB": 1, "moment_on_the_guest_μB": 0.01, "highest_filled_orbital": {"eV": -0.2, "percent_on_the_guest": 2}, "lowest_empty_orbital": {"eV": 0.43, "percent_on_the_guest": 2}}, "-1": {"nearest_atoms_Å": {"Se": [2.64, 2.64, 2.67, 2.67, 2.67, 2.68], "W": [3.3, 3.3]}, "guest_off_its_site_Å": 0.09, "largest_move_of_a_host_atom_Å": 0.21, "the_cell's_moment_μB": 0, "highest_filled_orbital": {"eV": 0.19, "percent_on_the_guest": 2}, "lowest_empty_orbital": {"eV": 0.98, "percent_on_the_guest": 2}}, "-2": {"nearest_atoms_Å": {"Se": [2.65, 2.65, 2.66, 2.66, 2.66, 2.66]}, "guest_off_its_site_Å": 0.04, "largest_move_of_a_host_atom_Å": 0.17, "the_cell's_moment_μB": 1, "moment_on_the_guest_μB": 0.01, "highest_filled_orbital": {"eV": 0.62, "percent_on_the_guest": 2}, "lowest_empty_orbital": {"eV": 1.43, "percent_on_the_guest": 2}}, "-3": {"is_settled": false, "nearest_atoms_Å": {"Se": [2.64, 2.64, 2.65, 2.65, 2.65, 2.66]}, "guest_off_its_site_Å": 0.05, "largest_move_of_a_host_atom_Å": 0.17, "the_cell's_moment_μB": 2, "moment_on_the_guest_μB": 0.03, "highest_filled_orbital": {"eV": 1.07, "percent_on_the_guest": 2}, "lowest_empty_orbital": {"eV": 1.74, "percent_on_the_guest": 1}}}}, "DD-RSH-CAM": {"moments_and_shares": "Hirshfeld's and Voronoi's, in our DFT code", "nearest_atoms_of_the_replaced_atom_Å": {"Se": [2.52, 2.52, 2.52, 2.52, 2.52, 2.52]}, "by_charge": {"0": {"nearest_atoms_Å": {"Se": [2.65, 2.65, 2.67, 2.67, 2.67, 2.68], "W": [3.3, 3.3]}, "guest_off_its_site_Å": 0.05, "largest_move_of_a_host_atom_Å": 0.2, "the_cell's_moment_μB": 1, "moment_on_the_guest_μB": 0.01, "highest_filled_orbital": {"eV": -0.15, "percent_on_the_guest": 2}, "lowest_empty_orbital": {"eV": 0.48, "percent_on_the_guest": 2}}, "-1": {"nearest_atoms_Å": {"Se": [2.65, 2.65, 2.67, 2.67, 2.67, 2.68], "W": [3.29, 3.29]}, "guest_off_its_site_Å": 0.09, "largest_move_of_a_host_atom_Å": 0.21, "the_cell's_moment_μB": 0, "highest_filled_orbital": {"eV": 0.2, "percent_on_the_guest": 2}, "lowest_empty_orbital": {"eV": 0.99, "percent_on_the_guest": 2}}, "-2": {"nearest_atoms_Å": {"Se": [2.65, 2.65, 2.66, 2.66, 2.66, 2.66]}, "guest_off_its_site_Å": 0.04, "largest_move_of_a_host_atom_Å": 0.17, "the_cell's_moment_μB": 1, "moment_on_the_guest_μB": 0.01, "highest_filled_orbital": {"eV": 0.62, "percent_on_the_guest": 2}, "lowest_empty_orbital": {"eV": 1.41, "percent_on_the_guest": 2}}, "-3": {"is_settled": false, "no_atom_moved_in_this_functional": true, "nearest_atoms_Å": {"Se": [2.64, 2.64, 2.65, 2.65, 2.65, 2.66]}, "guest_off_its_site_Å": 0.04, "largest_move_of_a_host_atom_Å": 0.16, "the_cell's_moment_μB": 2, "moment_on_the_guest_μB": 0.03, "highest_filled_orbital": {"eV": 1.01, "percent_on_the_guest": 2}, "lowest_empty_orbital": {"eV": 1.71, "percent_on_the_guest": 1}}}}}, "structure": {"host": {"relaxed_in": "r²SCAN+rVV10", "relaxed_by": "our DFT code", "cell": {"a": 3.3, "c": 13.151}, "sites": [["W", "2c", "1/3", "2/3", 0.25], ["Se", "4f", "1/3", "2/3", 0.6234]], "starting_structure": "a measured one from the Crystallography Open Database"}, "defect_in_r²SCAN+rVV10": {"supercell_vectors_Å": [[9.9, 0.0, 0.0], [4.95, 8.574, 0.0], [0.0, 0.0, 13.151]], "the_16_nearest_atoms_from_the_guest_by_charge_Å": {"+1, not settled": [["Se", 1.71, -1.1, 1.71], ["Se", -0.09, 2.03, -1.7], ["Se", -1.75, -1.06, -1.7], ["Se", -1.78, -1.01, 1.7], ["Se", 1.75, -1.07, -1.72], ["Se", -0.04, 2.05, 1.72], ["W", 1.55, 2.9, 0.03], ["W", 3.29, -0.12, -0.03], ["W", -3.37, -0.08, 0.06], ["W", -1.75, -2.9, -0.05], ["W", -1.7, 2.95, -0.01], ["W", 1.7, -2.96, 0.02], ["Se", 3.21, 1.84, 1.63], ["Se", 3.21, 1.85, -1.62], ["Se", -3.32, 1.85, -1.62], ["Se", -0.05, -3.82, 1.63]], "0": [["Se", -1.75, -1.03, -1.7], ["Se", -1.76, -1.02, 1.7], ["Se", 1.73, -1.09, 1.71], ["Se", -0.07, 2.05, -1.7], ["Se", 1.75, -1.08, -1.71], ["Se", -0.05, 2.05, 1.72], ["W", 3.29, -0.13, -0.01], ["W", 1.54, 2.91, 0.01], ["W", -3.36, -0.07, 0.02], ["W", -1.73, -2.9, -0.01], ["W", -1.71, 2.96, 0.0], ["W", 1.7, -2.97, 0.01], ["Se", 3.2, 1.84, 1.62], ["Se", 3.2, 1.85, -1.62], ["Se", -3.32, 1.87, -1.63], ["Se", -3.32, 1.88, 1.65]], "-1, not settled": [["Se", -1.78, -1.04, -1.67], ["Se", -1.77, -1.04, 1.68], ["Se", 1.72, -1.13, 1.71], ["Se", 1.73, -1.13, -1.71], ["Se", -0.11, 2.07, -1.71], ["Se", -0.11, 2.06, 1.72], ["W", 1.49, 2.92, 0.01], ["W", 3.28, -0.18, 0.01], ["W", -3.41, -0.08, 0.01], ["W", -1.75, -2.93, 0.01], ["W", -1.78, 2.93, 0.01], ["W", 1.65, -3.02, 0.0], ["Se", 3.14, 1.81, -1.59], ["Se", 3.14, 1.81, 1.61], ["Se", -3.37, 1.85, -1.64], ["Se", -3.37, 1.85, 1.65]], "-2, not settled": [["Se", -1.77, -1.02, 1.68], ["Se", -1.77, -1.02, -1.69], ["Se", 1.76, -1.07, 1.7], ["Se", -0.04, 2.06, -1.7], ["Se", -0.04, 2.06, 1.7], ["Se", 1.76, -1.07, -1.71], ["W", 3.33, -0.09, 0.0], ["W", 1.58, 2.94, 0.0], ["W", -3.39, -0.04, 0.0], ["W", -1.75, -2.91, 0.0], ["W", -1.7, 2.95, 0.0], ["W", 1.71, -2.94, 0.0], ["Se", 3.23, 1.87, 1.62], ["Se", 3.23, 1.87, -1.62], ["Se", -0.03, -3.8, 1.63], ["Se", -0.03, -3.8, -1.64]], "-3, not settled": [["Se", -1.76, -1.02, 1.69], ["Se", -1.76, -1.02, -1.69], ["Se", 1.74, -1.05, -1.71], ["Se", 1.75, -1.05, 1.71], ["Se", -0.04, 2.04, 1.71], ["Se", -0.03, 2.04, -1.71], ["W", 1.58, 2.96, 0.0], ["W", 3.36, -0.12, 0.0], ["W", -1.69, 2.93, 0.0], ["W", 1.69, -2.93, 0.0], ["W", -1.75, -2.92, 0.0], ["W", -3.41, -0.06, 0.0], ["Se", 3.22, 1.86, 1.61], ["Se", 3.22, 1.86, -1.61], ["Se", -3.31, 1.88, 1.63], ["Se", -3.31, 1.88, -1.64]]}}}, "notes": {"on all the methods": ["Charges from +1 to −5 were calculated, in a supercell of 54 atoms whose images lie 9.9 Å apart. There, at one mean-value k-point, away from Γ, VASP relaxed 71 defect structures with PBEsol, and then, with r²SCAN+rVV10, the best at each charge that the defect held. A relaxation stops, often at its first step in the second functional, once it is predicted to gain under 4 meV more in the first or 8 meV in the second (16 after its first step), and that gain is counted. One that runs out of steps may have up to 50 meV left. The size correction (after Kumagai and Oba) uses a static permittivity of 6.4 to 14.6 by axis. That correction takes the crystal as uniform, and served for the search's comparisons of sites, structures and spins in PBEsol and r²SCAN+rVV10, and for relaxation energies. For the formation energies and levels it was then replaced, in each functional and supercell, by a like correction for a Gaussian charge in a stack of dielectric slabs, one for each layer, with 0.7 Å of vacuum between them and the same overall permittivities. That includes a dipole across the nearest gap between layers, whose size was matched to the far atoms' potentials. None of the tests against measurements used the slabs. Of the structures in PBEsol, 40 began from random distortions, at charges of +1, 0, −1, −2, −3 and −4. Where PBEsol left other forms near the best there, the lowest few were relaxed in r²SCAN+rVV10 too. That stage found no clearly lower state that is counted.", "Only the nearest neighbours are listed, so longer bonds may be left out.", "Every value leaves out spin–orbit coupling, which in r²SCAN+rVV10 narrows the host's gap by 0.08 eV (7%).", "The host was relaxed with its symmetry kept. On a coarser k-mesh that both codes took, VASP's gap with the supercell's PAW files differs from our DFT code's in HSE06 by +0.019 eV (+1.3%), and in DD-RSH-CAM by +0.040 eV (+2.7%).", "DD-RSH-CAM's share of exact exchange comes from the electronic permittivity in r²SCAN, and wasn't made self-consistent. Fitted to the screening in the random-phase approximation on r²SCAN's bands, its inverse range is 1.36 Å⁻¹.", "The search can still miss a lower structure. In 91 settled defects of a random sample, twelve further random starting structures at each charge that they held lowered the least energy at some Fermi level by over 0.1 eV in 11, in r²SCAN's first supercell. The median of those falls was 0.4 eV (17% of the gap), and the largest 1.9 eV. Counting unstable charges too, 27 of 424 states fell by over 0.1 eV. This record's values include no such further random structures.", "To scale any error here, 0.1 eV is 6.7% of this crystal's gap in HSE06. The tests and other runs of ours that the methods' notes cite mostly used earlier builds of the programs."], "on r²SCAN+rVV10": ["Aligned by the mean electrostatic potential, HSE06's valence-band top lies 0.20 eV below r²SCAN+rVV10's, and its conduction-band bottom 0.18 eV above r²SCAN+rVV10's, whose gap is 1.12 eV with the supercell's settings. Unless it is said below, a deep level stays put while those edges move, so its depth changes by that edge's shift.", "With r²SCAN+rVV10, VASP also relaxed the states that are stable or nearly so in a larger supercell, of 114 atoms whose images lie 14.4 Å apart, and corrected them likewise. That changed their energies by −0.17 eV at +1, −0.21 eV at 0, −0.16 eV at −1, −0.27 eV at −2, −0.24 eV at −3 and −0.43 eV at −4. In that cell they and the perfect crystal were last relaxed with four k-points in place of one, which by itself changed their energies by up to 0.04 eV. The results include those changes, while the structures and the relaxation that follows a capture are the first cell's. Any other charge takes the change of the nearest one that was repeated. Counting from the valence-band top, the first cell alone gave (+1/0) at 0.07 eV; (0/−1) at 0.44 eV; (−1/−2) at 0.96 eV; (−2/−3) at 1.44 eV. Not all of that is settled. A still larger cell might move (−1/−2) and the formation energy by up to as much again, either way.", "At a charge of −3, with two unpaired electrons and 71% of the atoms' spin on four W, it has 6 Se at 2.66 Å, where W had 6 Se at 2.53 Å. At a charge of −2, with one unpaired electron and 75% of the atoms' spin on four W, it has 6 Se at 2.66 Å, where W had 6 Se at 2.53 Å. At a charge of −1, it has 6 Se at 2.65 to 2.69 Å, where W had 6 Se at 2.53 Å. At a charge of 0, with one unpaired electron and 58% of the atoms' spin on three W, it has 6 Se at 2.65 to 2.68 Å, where W had 6 Se at 2.53 Å. At a charge of +1, it has 6 Se at 2.66 Å, where W had 6 Se at 2.53 Å.", "At a charge of −2 the defect can capture a hole from the valence-band top, which frees 0.85 eV. The atoms then move, by 2.2 amu^½ Å in mass-weighted distance, and give 0.06 eV to phonons, so the emission peaks at 0.79 eV. They relax too little within the cell for the phonons' energy to be told from noise, but by a classical estimate the band is 0.13 eV wide at half its height at 300 K. As it came, that energy is 17 meV, for a Huang–Rhys factor of 3.2, which is only for information. The two states' parabolas cross 2.8 eV up, which is the classical barrier to capture without light. Any error in HSE06's gap passes into these energies. With so little relaxation the barrier can't be told from noise either. In our tests of an earlier version of this method in GaN, emission peaks were 0.15 to 0.9 eV too low, or 4 to 26% of its gap.", "Each layer's mean position in its plane was held, since in a supercell one defect can make whole layers slide, as it couldn't in a large crystal. The spin isn't settled, since in the first supercell, with two unpaired electrons the charge of +1 lies only about 0.12 eV higher than with none; and with two unpaired electrons the charge of −1 lies only about 0.05 eV higher than with none; and with three unpaired electrons the charge of −2 lies only about 0.06 eV higher than with one; and with no unpaired electrons the charge of −3 lies only about 0.04 eV higher than with two.", "These further numbers aren't settled. At a charge of 0 the search for a trapped hole found one that is bound by 0.40 eV, but only 14% of it lies on its leading atom. The distortion that traps the hole costs 0.06 eV, so that its light would peak at 1.04 eV.", "The energy at a charge of +1 turns on whether one of its orbitals shifts with a band edge from r²SCAN to HSE06, so neither that nor its levels are settled. At a charge of −3 the last electron lies on the host, is repelled by the defect, and is bound by less than the conduction-band bottom moves from r²SCAN to HSE06, so that charge isn't counted. Whether a charge more positive than 0 is stable isn't known, since that turns on an energy that this method can't give. Whether a charge more negative than −2 is stable isn't known, since that turns on an energy that this method can't give.", "These numbers aren't settled, and are only for information. With the Fermi level at the valence-band top, the formation energy came out at 4.01 eV at a charge of +1, 6.84 eV at −3, 8.57 eV at −4 and 11.20 eV at −5. Counted from the valence-band top, the runs put the level (+1/0) at 0.03 eV and the level (−2/−3) at 1.46 eV.", "The chemical potentials rest on energies at 0 K in r²SCAN+rVV10, by our DFT code, of the elements, the host and any competing phases, each relaxed within its symmetry and searched for lower magnetic states in small cells. Those phases were picked from lists of known and predicted crystals by earlier calculations and learned potentials' estimates, so one may have been missed. Unmeasured cells that seem to be only the host with a little of the guest weren't counted.", "The potentials depend on a compound of which our lists have no measured structure. If it isn't really so stable, the defect would usually cost less.", "This Na has no valence electron left to give once the defect's charge is −3, so at −1 and +1 the further holes are on the host's atoms."], "on HSE06": ["Our DFT code then relaxed the perfect cell and twelve of the defect's structures in HSE06, on the same lattice but without dispersion forces. The perfect cell's atoms moved by up to 0.01 Å, which gained 0.03 eV, and the defect's structures were given the same moves beforehand. The valence-band top and the gap of 1.51 eV are HSE06's by our DFT code for the crystal's own cell, whose atoms were relaxed likewise, but on a k-mesh and with its symmetry kept. That widened the gap by 0.01 eV.", "A charge of −3 isn't counted, since in r²SCAN the last carrier at −3 lies on the host, and is repelled by the defect.", "At each structure's end our DFT code searched for a lower electronic state, with the net spin free. The atoms were held in that search, so it can miss a state that is lower only once they have moved. At a charge of −5 the state that counts is that search's, with opposed moments and no net spin, and lies 0.09 eV below the state with no net spin from which the search began, which is part of its gain on relaxing.", "With r²SCAN+rVV10, VASP also relaxed the states that are stable or nearly so in a larger supercell, of 114 atoms whose images lie 14.4 Å apart, and corrected them likewise. That changed their energies by −0.17 eV at +1, −0.21 eV at 0, −0.16 eV at −1, −0.27 eV at −2, −0.24 eV at −3 and −0.43 eV at −4. In that cell they and the perfect crystal were last relaxed with four k-points in place of one, which by itself changed their energies by up to 0.04 eV. HSE06 wasn't run in that cell, and its energies at those charges are given the same changes. A still larger cell might move a level by up to as much again, either way. Any other charge takes the change of the nearest one that was repeated.", "As the Fermi level rises through the gap, the defect's charge seems to go from 0 to −1, then −2, then −3. (0/−1) lies 0.44 eV above the valence-band top and 1.07 eV below the conduction-band bottom. (−1/−2) lies 0.77 eV above the valence-band top and 0.74 eV below the conduction-band bottom. (−2/−3) isn't settled, and came out 1.43 eV above the valence-band top and 0.09 eV below the conduction-band bottom. No positive state was found to be stable in the gap (though the crossing (+1/0) lies only 0.07 eV inside the valence band).", "Counting from the valence-band top, the study from r²SCAN+rVV10's energies, in HSE06's gap of 1.50 eV on r²SCAN's structure, has (+1/0) at 0.03 eV; (0/−1) at 0.50 eV; (−1/−2) at 0.85 eV; (−2/−3) at 1.46 eV. Not all of that study's levels are settled.", "At a charge of −3, with two unpaired electrons and 62% of the atoms' spin on four W, it has 6 Se at 2.65 Å, where W had 6 Se at 2.52 Å. At a charge of −2, with one unpaired electron and 84% of the atoms' spin on six W, it has 6 Se at 2.66 Å, where W had 6 Se at 2.52 Å. At a charge of −1, it has 6 Se at 2.64 to 2.68 Å, where W had 6 Se at 2.52 Å. At a charge of 0, with one unpaired electron and 56% of the atoms' spin on three W, it has 6 Se at 2.65 to 2.68 Å, where W had 6 Se at 2.52 Å.", "The defect's own relaxation in HSE06 gained 0.01 eV at +1, 0.01 eV at 0, 0.01 eV at −1, 0.01 eV at −2, 0.00 eV at −3, 0.01 eV at −4 and 0.10 eV at −5.", "At a charge of −2 the defect can capture a hole from the valence-band top, which frees 0.77 eV. The atoms then move, by 2.2 amu^½ Å in mass-weighted distance, and give 0.08 eV to phonons, so the emission peaks at 0.69 eV. By the forces that set off that motion, the phonons' mean energy is 18 meV, and so the Huang–Rhys factor is 4.5. That makes the band 0.09 eV wide at half its height in the cold, and 0.15 eV at 300 K. The two states' parabolas cross 1.5 eV up, which is the classical barrier to capture without light. Any error in HSE06's gap passes into these energies. Stiff modes rule the phonons' mean energy, so the Huang–Rhys factor is a lower bound. This hybrid's light, as it's calculated here, wasn't checked against measurement.", "Each layer's mean position in its plane was held, since in a supercell one defect can make whole layers slide, as it couldn't in a large crystal. That near the conduction-band bottom, and at so high a charge, (−2/−3) may not lie in the gap at all, given the error of the correction for the cell's size.", "This Na has no valence electron left to give once the defect's charge is −3, so at −1 the further holes are on the host's atoms."], "on DD-RSH-CAM": ["Our DFT code then relaxed the perfect cell and twelve of the defect's structures in DD-RSH-CAM, on the same lattice but without dispersion forces. The perfect cell's atoms moved by up to 0.01 Å, which gained 0.02 eV, and the defect's structures were given the same moves beforehand. The valence-band top and the gap of 1.51 eV are DD-RSH-CAM's by our DFT code for the crystal's own cell, whose atoms were relaxed likewise, but on a k-mesh and with its symmetry kept. That widened the gap by 0.01 eV. DD-RSH-CAM's share of exact exchange falls from 100% at short range to 8% at long range, which is the inverse of the crystal's electronic permittivity, and is half way between at 0.4 Å. Where a band edge is made of d levels whose shell isn't full, DD-RSH-CAM's gap can be far too wide: by 1 to 3 eV in the monoxides from MnO to NiO (Liu et al., 2020, J. Phys.: Condens. Matter 32, 015502). In our tests it is 0.7 eV too wide in TiO₂, whose shell is empty, and in LiCoO₂, whose cobalt has no moment, it is 6.5 eV where HSE06 gives 4.2.", "A charge of −3 isn't counted, since in r²SCAN the last carrier at −3 lies on the host, and is repelled by the defect.", "At each structure's end our DFT code searched for a lower electronic state, with the net spin free. The atoms were held in that search, so it can miss a state that is lower only once they have moved. For the states that count it found none more than 0.03 eV lower.", "With r²SCAN+rVV10, VASP also relaxed the states that are stable or nearly so in a larger supercell, of 114 atoms whose images lie 14.4 Å apart, and corrected them likewise. That changed their energies by −0.17 eV at +1, −0.21 eV at 0, −0.16 eV at −1, −0.27 eV at −2, −0.24 eV at −3 and −0.43 eV at −4. In that cell they and the perfect crystal were last relaxed with four k-points in place of one, which by itself changed their energies by up to 0.04 eV. DD-RSH-CAM wasn't run in that cell, and its energies at those charges are given the same changes. A still larger cell might move a level by up to as much again, either way. Any other charge takes the change of the nearest one that was repeated.", "As the Fermi level rises through the gap, the defect's charge seems to go from 0 to −1, then −2, then −3. (0/−1) lies 0.48 eV above the valence-band top and 1.03 eV below the conduction-band bottom. (−1/−2) lies 0.80 eV above the valence-band top and 0.71 eV below the conduction-band bottom. (−2/−3) isn't settled, and came out 1.44 eV above the valence-band top and 0.07 eV below the conduction-band bottom. No positive state was found to be stable in the gap (though the crossing (+1/0) lies only 0.02 eV inside the valence band).", "Counting from the valence-band top, the study from r²SCAN+rVV10's energies, in HSE06's gap of 1.5 eV, has (+1/0) at 0.03 eV; (0/−1) at 0.50 eV; (−1/−2) at 0.85 eV; (−2/−3) at 1.46 eV. That puts (+1/0) 1.48 eV, (0/−1) 1.00 eV, (−1/−2) 0.65 eV and (−2/−3) 0.04 eV below HSE06's conduction-band bottom. Not all of that study's levels are settled.", "At a charge of −3, with two unpaired electrons and 62% of the atoms' spin on four W, it has 6 Se at 2.65 Å, where W had 6 Se at 2.52 Å. At a charge of −2, with one unpaired electron and 83% of the atoms' spin on six W, it has 6 Se at 2.66 Å, where W had 6 Se at 2.52 Å. At a charge of −1, it has 6 Se at 2.65 to 2.68 Å, where W had 6 Se at 2.52 Å. At a charge of 0, with one unpaired electron and 54% of the atoms' spin on three W, it has 6 Se at 2.65 to 2.68 Å, where W had 6 Se at 2.52 Å.", "The defect's own relaxation in DD-RSH-CAM gained 0.01 eV at +1, 0.01 eV at 0, 0.01 eV at −1, 0.01 eV at −2, 0.00 eV at −3, 0.01 eV at −4 and 0.01 eV at −5.", "At a charge of −2 the defect can capture a hole from the valence-band top, which frees 0.80 eV. The atoms then move, by 2.1 amu^½ Å in mass-weighted distance, and give 0.07 eV to phonons, so the emission peaks at 0.73 eV. They relax too little within the cell for the phonons' energy to be told from noise, but by a classical estimate the band is 0.14 eV wide at half its height at 300 K. As it came, that energy is 18 meV, for a Huang–Rhys factor of 4.0, which is only for information. The two states' parabolas cross 1.9 eV up, which is the classical barrier to capture without light. Any error in DD-RSH-CAM's gap passes into these energies. With so little relaxation the barrier can't be told from noise either. This hybrid's light, as it's calculated here, wasn't checked against measurement.", "Each layer's mean position in its plane was held, since in a supercell one defect can make whole layers slide, as it couldn't in a large crystal. That near the conduction-band bottom, and at so high a charge, (−2/−3) may not lie in the gap at all, given the error of the correction for the cell's size.", "This Na has no valence electron left to give once the defect's charge is −3, so at −1 the further holes are on the host's atoms."]}, "run_times": ["HSE06 single point, with a search for lower states, in our DFT code, 2 runs (54 atoms): 154 to 326 s each on 8 vCPUs (AMD EPYC).", "HSE06 relaxation, with a search for lower states, in our DFT code, 13 runs (54 atoms): 238 to 2,004 s each on 8 vCPUs (AMD EPYC, Intel Xeon).", "HSE06 band edges of the host in our DFT code (6 atoms): 7 s on 16 vCPUs (AMD EPYC).", "HSE06 relaxation of the host's own cell in our DFT code (6 atoms): 26 s on 8 vCPUs (Intel Xeon).", "HSE06 band edges of the host in our DFT code (6 atoms): 41 s on 8 vCPUs (Intel Xeon).", "DD-RSH-CAM single point, with a search for lower states, in our DFT code, 2 runs (54 atoms): 142 to 527 s each on 8 vCPUs (AMD EPYC).", "DD-RSH-CAM relaxation, with a search for lower states, in our DFT code, 13 runs (54 atoms): 187 to 3,084 s each on 8 vCPUs (AMD EPYC, Intel Xeon).", "DD-RSH-CAM band edges of the host in our DFT code (6 atoms): 7 s on 16 vCPUs (AMD EPYC).", "DD-RSH-CAM relaxation of the host's own cell in our DFT code (6 atoms): 17 s on 8 vCPUs (Intel Xeon).", "DD-RSH-CAM band edges of the host in our DFT code (6 atoms): 17 s on 8 vCPUs (AMD EPYC).", "HSE06 single point of a reference in our DFT code, 2 runs (1 atoms): 14 to 32 s each on 8 vCPUs (AMD EPYC, Intel Xeon).", "r²SCAN+rVV10 single point, with a search for lower states, in our DFT code, 6 runs (54 atoms): 116 to 780 s each on 8 vCPUs (AMD EPYC, Intel Xeon).", "r²SCAN+rVV10 single point of a reference in our DFT code, 2 runs (1 atoms): 3 to 5 s each on 8 vCPUs (AMD EPYC, Intel Xeon).", "G₀W₀ of the host in our DFT code (6 atoms): 12 s on 16 vCPUs (AMD EPYC).", "G₀W₀ of a doped supercell in our DFT code (54 atoms): 209 s on 16 vCPUs (Intel Xeon)."]}